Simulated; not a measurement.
{"formula": "BaAgNiF6", "space_group": "C2", "property": "surface energy and band edges", "of": {"face": "(1 1 0)", "terminations": ["Ba, with F at 0.14 Å beneath it as cut", "Ag, with 2 F at 0.21 Å beneath it as cut"]}, "method": {"name": "r²SCAN+U (U = 2.4 eV on Ni) on a slab", "program": "dft"}, "notes": ["The cut breaks 6.5 Ag–F (2.13 to 2.44 Å) and 6.5 Ba–F (2.63 to 2.65 Å) bonds per nm², for the two new faces together.", "The slab's two sides differ, so its energy and stress are their means, and any pair of numbers is in the order of the terminations.", "With a U, the d or f electrons at a face may have several states, and no other was sought.", "The slab is bare and stoichiometric. A learned potential (PET-OMat) chose its cut.", "The remaining notes are on the crystal's structure and ground state.", "r²SCAN+U can choose the wrong magnetic order, or give one to a crystal that really has none."], "caution": "Some of these results are doubtful; see the notes after them.", "values": {"mean_surface_energy_J_per_m2": null, "ionisation_energy_eV": null, "electron_affinity_eV": null}, "structure": {"cell": {"a": 5.734, "b": 9.434, "c": 5.534, "beta": 91.91}, "sites": [["Ag", "2a", 0, 0, 0], ["Ba", "2b", 0, 0.3292, 0.5], ["Ni", "2a", 0, 0.6629, 0], ["F", "4c", 0.1307, 0.8257, 0.2051], ["F", "4c", 0.1453, 0.5272, 0.2281], ["F", "4c", 0.1995, 0.1581, 0.1872]], "relaxed_in": "r²SCAN+U (U = 2.4 eV on Ni)", "starting_structure": "a calculated one from the Alexandria database", "slab": {"atoms": 90, "thickness_A": 24.5, "surface_cell": {"a": 5.53, "b": 11.04, "gamma": 91.0}}}, "ground_state": {"method": "r²SCAN+U", "program": "dft", "energy_above_hull_meV_per_atom": 63, "magnetic_order": "antiferromagnetic", "kind_of_order_is_decided_in_this_method": false}, "notes_on_the_results": {"notes": ["As cut, the slab has an electric field inside, from a polar cut or from charge that passes between its sides, and it wasn't relaxed. Another termination of this face needn't have one. Such a field tilts a slab's levels, and makes its energy depend on its thickness. So its figures are unreliable, and none is given as a value.", "The remaining notes are on the crystal's structure and ground state.", "The magnetic order is undecided, since the lowest states are too close to rank with confidence.", "The crystal has moments on Ag, which has no U, and in our tests on such compounds the gap in r²SCAN+U was typically a third of HSE06's."], "on_the_method": {"known_error": "None applies, since it gives no value."}}, "run_times": {"this_property": ["The learned potential PET-OMat, first guess at the structure, which DFT may not use (18 atoms): 15 s on 4 vCPUs (AMD EPYC).", "The learned potential PET-OMat, screening and relaxations of candidate slabs, 7 runs: from 72 s (at most 96 atoms, 1 face) to 4.8 min (at most 96 atoms, 13 faces) on 16 vCPUs, summing to 16 min.", "r²SCAN+U single point, 27 runs (spin-polarised): from 35 s (18 atoms, 120 k-points) to 24 min (90 atoms, 40 k-points, cell with vacuum) on 16 vCPUs (AMD EPYC), summing to 2.5 h.", "r²SCAN+U relaxation in a fixed cell, 7 runs (spin-polarised, cell with vacuum): from 2.1 min (36 atoms, 16 k-points, 6 steps) to 14 min (108 atoms, 28 k-points, 5 steps) on 16 vCPUs (AMD EPYC), summing to 39 min.", "r²SCAN+U single point with band energies, 3 runs (spin-polarised): from 26 s (18 atoms, 64 k-points, bands at 1 k-point) to 16 min (108 atoms, 50 k-points, bands at 22 k-points, cell with vacuum) on 16 vCPUs (AMD EPYC), summing to 25 min.", "r²SCAN+U single point with band energies (18 atoms, 24 k-points, bands at 1 k-point, spin-polarised): 33 s on 4 vCPUs (AMD EPYC).", "HSE06 single point with band energies (18 atoms, 24 k-points, bands at 2 k-points, spin-polarised): 64 s on 16 vCPUs (AMD EPYC).", "HSE06 single point, 2 runs (spin-polarised, cell with vacuum): 5.1 min (36 atoms, 16 k-points) and 25 min (72 atoms, 8 k-points) on 16 vCPUs (AMD EPYC).", "Together these used 69 vCPU-hours.", "These runs were for 8 cuts of its faces together."]}}